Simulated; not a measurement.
{"formula": "TaCoIrCu", "space_group": "F-43m", "property": "magnetic ordering temperature, exchange couplings and magnons", "method": {"name": "r²SCAN linear response, with a classical Monte Carlo", "program": "The DFT code and UppASD 6.0.2"}, "notes": ["The spins are turned slightly, with all the electrons free to relax, and the energy is mapped on E = −Σ J e·e over pairs of unit vectors, so a positive J favours parallel spins.", "The Curie–Weiss temperature is much rougher than an ordering temperature, and can have the wrong sign where couplings compete.", "A coupling's neighbours are the number of such pairs that an atom of its first site has, on average.", "The values leave out spin–orbit coupling.", "The remaining notes are on the crystal's structure and ground state.", "r²SCAN puts the magnetic metals Cr, Fe and Co too low in energy beside many of their compounds, so one that has been made can seem unstable, most of all where that element is among its competing phases.", "A non-collinear magnetic order, of which none was calculated, may be lower.", "r²SCAN can give a metal moments that are too large, or that the real one lacks, and can choose the wrong order."], "caution": "Some of these results are doubtful; see the notes after them.", "structure": {"cell": {"a": 6.03}, "sites": [["Ta", "4a", 0, 0, 0], ["Co", "4c", 0.25, 0.25, 0.25], ["Ir", "4d", 0.75, 0.75, 0.75], ["Cu", "4b", 0.5, 0.5, 0.5]], "relaxed_in": "r²SCAN", "starting_structure": "a calculated one from the Alexandria database"}, "values": {"neel_temperature_K": 167, "mean_field_temperature_K": 259, "curie_weiss_temperature_K": -191, "model_keeps_the_order": true, "magnon_bandwidth_meV": 155, "fastest_magnon_speed_km_per_s": 61, "mean_spins_by_hirshfeld_partitioning_μB": {"Co": 1.3}, "chief_couplings": [{"pair": "Co–Co", "distance_Å": 4.26, "neighbours": 12, "spins": "67% opposed", "J_meV": -8.4}, {"pair": "Co–Co", "distance_Å": 6.03, "neighbours": 4, "spins": "parallel", "J_meV": 10.1}, {"pair": "Co–Co", "distance_Å": 6.03, "neighbours": 2, "spins": "parallel", "J_meV": -2.6}, {"pair": "Co–Co", "distance_Å": 7.39, "neighbours": 16, "spins": "opposed", "J_meV": 0.41}, {"pair": "Co–Co", "distance_Å": 7.39, "neighbours": 8, "spins": "parallel", "J_meV": -0.04}, {"pair": "Co–Co", "distance_Å": 9.53, "neighbours": 8, "spins": "parallel", "J_meV": 0.9}, {"pair": "Co–Co", "distance_Å": 9.53, "neighbours": 8, "spins": "opposed", "J_meV": -0.5}, {"pair": "Co–Co", "distance_Å": 9.53, "neighbours": 8, "spins": "opposed", "J_meV": 0.2}, {"pair": "Co–Co", "distance_Å": 12.06, "neighbours": 4, "spins": "parallel", "J_meV": 0.8}, {"pair": "Co–Co", "distance_Å": 12.06, "neighbours": 2, "spins": "parallel", "J_meV": -0.7}]}, "ground_state": {"method": "r²SCAN", "program": "dft", "energy_above_hull_meV_per_atom": 66, "magnetic_order": "antiferromagnetic"}, "notes_on_the_results": {"notes": ["In this calculation it is a metal. The moment on Ir (0.18 μB) counts as induced, and not as a spin. Induced moments are by Hirshfeld's partitioning. The spins of Co are given the atoms' own moments, by Hirshfeld's partitioning, since the DFT code's figure for the moment that turns with each is much smaller, or of the other sign. The magnons depend on that choice, and are rough.", "All of one atom's couplings add up to: Co +73.0 meV. In such a sum each counts as positive where it favours this order. The model fades them out between 12 and 24 Å, and each sum is of the faded ones, though the chief couplings are given whole. Pairs that the crystal's symmetry relates have different couplings in this order, which no Heisenberg model on a rigid lattice would give. One cause may be that the order strains the cell, so that the pairs' lengths differ from those listed by up to 0.17 Å. The couplings are therefore averaged, and then add up to: Co +67.1 meV. In the model, parallel spins lie 58 meV per spin above this order, with the structure held.", "In the model this order is stable against every small turn, so no spiral, canting or other order lies lower. That is for the averaged couplings. With those that were calculated, a small turn lowers this order's energy. But the DFT code, with all the couplings that its k-mesh gives and none faded out, warned that the order is unstable. So it is doubtful that the order holds, though the model keeps it.", "Couplings that oppose this order cancel 40% of those that favour it. The Monte Carlo's figure is sensitive to errors in that share.", "The magnons are from linear spin-wave theory without anisotropy. The long waves' speed in the slowest direction couldn't be settled. The higher magnons would be broadened by the electrons' spin flips.", "The response is on a k-mesh of 864 points, with a smearing of 0.1 eV.", "A metal's distant couplings converge slowly. In our test on 142 metals of up to 16 atoms, by the force theorem, a k-mesh 1.5 times as fine, with the couplings faded out by 36 Å, changed the mean-field temperature by a median 1%. It changed those stiffnesses and magnon speeds that we would give as values by a median 3%, and one in ten by over 14%, and it reversed the order's stability against small turns in 9 of the metals.", "The remaining notes are on the crystal's structure and ground state.", "In its magnetic order, a distortion strains the crystal by up to 2.2%, which is averaged out in the structure that is given."]}, "run_times": {"this_property": ["r²SCAN single point (8 atoms, 150 k-points, spin-polarised, light settings): 18 s on 4 vCPUs (Intel Xeon).", "r²SCAN single point with exchange couplings (8 atoms, 864 k-points, spin-polarised): 6.2 min on 16 vCPUs (Intel Xeon).", "UppASD, classical Heisenberg Monte Carlo temperature scan with the model's ground state and spin waves (2 spins and 1,064 couplings per cell, supercells of some thousands of spins): 7.9 min on 2 vCPUs (AMD EPYC).", "Together these used 1.9 vCPU-hours."]}}